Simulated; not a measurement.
{"formula": "Au4ZnGa", "space_group": "Cmc2_1", "property": "electric field gradients and quadrupole couplings", "method": {"name": "r²SCAN", "program": "dft", "known_error": "These runs use's own PAW data, which differ from the ground state's."}, "notes": ["The gradients are for atoms at rest. Vzz is the tensor's principal value of largest size. A coupling is the size of eQVzz/h, for the isotope's tabulated quadrupole moment Q (Stone, IAEA, INDC(NDS)-0833, 2021). A site's number counts its element's sites in the structure's order.", "Spin–orbit coupling is left out, which can move the gradients at and beside Au. In our tests it moved some heavy elements' by next to nothing, and Bi's in Bi₂Se₃ by over half."], "caution": "Some of these results are doubtful; see the notes after them.", "values": {"sites": {"Au1": {"Vzz_1e21_V_per_m2": -5.85, "asymmetry": 0.58, "Vzz_axis": "at 57° to its shortest bond (to Ga)", "isotope": "197Au", "quadrupole_coupling_size_MHz": 77.4, "highest_NQR_line_MHz": 40.8}, "Au2": {"Vzz_1e21_V_per_m2": 15.2, "asymmetry": 0.69, "Vzz_axis": "along a", "isotope": "197Au", "quadrupole_coupling_size_MHz": 201, "highest_NQR_line_MHz": 108}, "Au3": {"Vzz_1e21_V_per_m2": 7.96, "asymmetry": 0.54, "Vzz_axis": "along a", "isotope": "197Au", "quadrupole_coupling_size_MHz": 105, "highest_NQR_line_MHz": 55.1}, "Au4": {"Vzz_1e21_V_per_m2": 10.0, "asymmetry": 0.68, "Vzz_axis": "along a", "isotope": "197Au", "quadrupole_coupling_size_MHz": 132, "highest_NQR_line_MHz": 71.0}, "Zn": {"Vzz_1e21_V_per_m2": -2.35, "asymmetry": 0.62, "isotope": "67Zn", "quadrupole_coupling_size_MHz": 6.93, "highest_NQR_line_MHz": 1.95}, "Ga": {"Vzz_1e21_V_per_m2": 7.2, "asymmetry": 0.93, "isotope": "69Ga", "quadrupole_coupling_size_MHz": 29.8, "highest_NQR_line_MHz": 16.9}}}, "structure": {"cell": {"a": 3.232, "b": 18.26, "c": 7.089}, "sites": [["Au", "4a", 0, 0.0418, 0], ["Au", "4a", 0, 0.3065, 0.0961], ["Au", "4a", 0, 0.323, 0.4938], ["Au", "4a", 0, 0.4241, 0.8293], ["Zn", "4a", 0, 0.1911, 0.3003], ["Ga", "4a", 0, 0.438, 0.2073]], "relaxed_in": "r²SCAN", "starting_structure": "a calculated one from the Alexandria database"}, "ground_state": {"method": "r²SCAN", "program": "dft", "energy_above_hull_meV_per_atom": 34, "magnetic_order": "none"}, "notes_on_the_results": {"notes": ["By Löwdin's projections in the DFT code, Au2's d orbitals hold 9.74 electrons, and dxy + dx²−y² − (dxz + dyz)/2 − dz² is −0.08, with z along the axis of Vzz; Au3's d orbitals hold 9.77 electrons, and dxy + dx²−y² − (dxz + dyz)/2 − dz² is −0.03, with z along the axis of Vzz; Au4's d orbitals hold 9.72 electrons, and dxy + dx²−y² − (dxz + dyz)/2 − dz² is −0.06, with z along the axis of Vzz. These counts move charge from anions to cations, so they compare only between sites with like neighbours, and to about 0.03 electron. A positive imbalance makes Vzz more positive, but uneven p orbitals, which aren't counted, often outweigh it.", "The gradient at Au1, Au2, Au3 and Au4 is less sure than the known error says. Those of linear gold(I) were 11 to 38% too small, and those of square-planar gold(III) up to 1.9 mm/s off, most of all where the measured one is near zero.", "At Zn and Ga, a coarser mesh of k-points may change the gradient by up to a quarter, or by 0.04 × 10²¹ V/m² where it is small.", "Where the asymmetry is near 1, Vzz's sign and axis say little."]}, "run_times": {"this_property": ["r²SCAN single point with electric field gradients (12 atoms, 960 k-points): 94 s on 4 vCPUs (Intel Xeon).", "r²SCAN single point with electric field gradients on a coarser k-mesh as a check (12 atoms, 525 k-points): 52 s on 4 vCPUs (Intel Xeon).", "r²SCAN single point (12 atoms, 400 k-points): 54 s on 4 vCPUs (AMD EPYC).", "Together these used 13 vCPU-minutes."]}}